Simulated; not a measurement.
{"material": "Ru on BP(001)", "family": "semiconductors under one contact", "design": {"semiconductor": "BP", "face": "(001)", "contact": "Ru"}, "name": "Ru on BP(001)", "semiconductor": "BP", "semiconductor_face": "(001)", "contact": "Ru", "contact_structure": "hcp", "contact_space_group": "P6_3/mmc", "spin": "none, so any magnetic order is left out", "terminating_element": null, "segregated_element": null, "method": "Periodic cells of alternating semiconductor and contact, each with two interfaces and its own orientation of the contact, which takes the strain. The learned potential PET-MAD chose each cell's endings and arrangement. Our DFT code then relaxed all but the semiconductor's middle in r²SCAN (PAW, 480 eV). A barrier joins r²SCAN's Fermi level to the bulk's HSE06 band edges through the electrostatic potential in that middle, with spin–orbit coupling in the valence edge. It and the interface energy are means of the cell's two interfaces. The interface energy is against the bulk semiconductor and the strained contact, whose strain energy is the learned potential's, at the chemical potentials given, which are in the middle of any range that is left free, and against the pure element for any added atoms. That with no reservoir has each cell at the potentials that favour it least, of those that the two crystals allow. A relaxation has settled once its forces are under 0.12 eV/Å and the next step promises under 0.03 eV, or once they are under 0.35 eV/Å and two steps have gained under 0.03 eV.", "check_against_measurements": {"summary": "The calculated electron barriers were compared with 84 published values, for cleanly laid metals and a few silicides on 16 semiconductors, and their difference between two semiconductors under one contact was 0.42 eV off (root mean square), or 0.38 eV without two partly finished cases. Diamond, SiC, GaN and ZnO were then set aside, as their barriers had been 0.6 to 1.2 eV off in separate checks of changing the contact, and on the other eleven it was 0.30 eV off, against 0.58 eV for predicting none, with barriers that were 0.16 eV too low on average, and nearly 0.4 eV on ZnS, ZnTe and CdTe. The difference between two contacts on one III–V crystal was worse than predicting none, and so was that between two nitrides or other such compounds on Si or Ge. On Ge, counting a later comparison, six of the seven contacts that were calculated under 0.35 eV measure 0.49 to 0.60. The ordered alloys, InAs, GaSb, AlSb, AlP, BP, BAs, BeTe, CdSe, the polar faces of CdS, compound contacts on any of these but Si and Ge, hole barriers, interface energies and the effect of changing the face are unchecked.", "properties": {"electron barrier": {"bar": "missed, with an error in a change of 0.42 eV, against a bar of 0.40 and 1.50 for predicting no change, once two partly finished cases are counted", "least_change_taken_as_resolved": "0.45 eV"}}, "failed": {"a barrier's change between two contacts on one III–V crystal": "an error in a change of 0.22 eV, against a bar of 0.40 and 0.17 for predicting no change", "a barrier's change between two nitrides or other such compounds on Si or Ge": "an error in a change of 0.36 eV, against a bar of 0.40 and 0.26 for predicting no change"}}, "notes": ["with one cell, the barrier is that of the arrangement found, and another search could give a different one", "every interface is clean and at 0 K; the search lets the outer 3 to 4 Å of each crystal mix, which for a reactive metal can take up most or all of the contact, as that may be only 11 Å thick", "the search is short and can miss the lowest arrangement, and the barriers have no image lowering or band bending", "the k-mesh is shifted to leave out the zone's centre, so states at a band's very edge aren't sampled; a negative barrier means that the Fermi level lies in the band, and its size is rough", "VASP supplied the band edges' small steps from the k-mesh to the true extrema, and the spin–orbit shift"], "caution": "Some of these results are doubtful; see the notes after them.", "electron_barrier_eV": 1.23, "hole_barrier_eV": 0.72, "hse06_band_gap_eV": 1.95, "interface_energy_J_per_m2": 1.25, "interface_energy_with_no_reservoir_J_per_m2": 1.63, "values_are": "means over the cells", "cells_without_a_result": 0, "barrier_standard_error_eV": 0.14, "barrier_standard_error_is": "from the 0.14 eV by which such a contact's cells usually scatter", "chemical_potentials_against_the_elements_eV": {"B": -0.48, "P": -0.48, "Ru": 0.0}, "cells": [{"contact_face": "(0001)", "contact_strains_percent": [0.6, -3.2], "area_angstrom2": 61.6, "formula": "B54P60Ru80", "electron_barrier_eV": 1.23, "hole_barrier_eV": 0.72, "interface_energy_J_per_m2": 1.25, "k_mesh": [4, 4, 1], "largest_force_eV_per_angstrom": 0.071, "relaxation_settled": true, "thickest_mixed_layer_angstrom": 0.0, "contact_atoms": 80, "contact_atoms_over_3.6_angstrom_from_the_semiconductors": 60, "structure_from_the_learned_potential": {"lattice_angstrom": [[3.205, 6.409, 0.0], [-6.409, 6.409, 0.0], [1.497, -2.778, 39.313]], "species": ["Ru", "Ru", "Ru", "Ru", "Ru", "Ru", "Ru", "Ru", "Ru", "Ru", "Ru", "Ru", "Ru", "Ru", "Ru", "Ru", "Ru", "Ru", "Ru", "Ru", "P", "P", "P", "P", "P", "P", "B", "B", "B", "B", "B", "B", "P", "P", "P", "P", "P", "P", "B", "B", "B", "B", "B", "B", "P", "P", "P", "P", "P", "P", "B", "B", "B", "B", "B", "B", "P", "P", "P", "P", "P", "P", "B", "B", "B", "B", "B", "B", "P", "P", "P", "P", "P", "P", "B", "B", "B", "B", "B", "B", "P", "P", "P", "P", "P", "P", "B", "B", "B", "B", "B", "B", "P", "P", "P", "P", "P", "P", "B", "B", "B", "B", "B", "B", "P", "P", "P", "P", "P", "P", "B", "B", "B", "B", "B", "B", "P", "P", "P", "P", "P", "P", "B", "B", "B", "B", "B", "B", "P", "P", "P", "P", "P", "P", "Ru", "Ru", "Ru", "Ru", "Ru", "Ru", "Ru", "Ru", "Ru", "Ru", "Ru", "Ru", "Ru", "Ru", "Ru", "Ru", "Ru", "Ru", "Ru", "Ru", "Ru", "Ru", "Ru", "Ru", "Ru", "Ru", "Ru", "Ru", "Ru", "Ru", "Ru", "Ru", "Ru", "Ru", "Ru", "Ru", "Ru", "Ru", "Ru", "Ru", "Ru", "Ru", "Ru", "Ru", "Ru", "Ru", "Ru", "Ru", "Ru", "Ru", "Ru", "Ru", "Ru", "Ru", "Ru", "Ru", "Ru", "Ru", "Ru", "Ru"], "cartesian_positions_angstrom": [[-5.334, 5.343, -14.311], [-2.13, 2.139, -14.311], [0.471, 1.494, -14.291], [-2.733, 4.699, -14.291], [1.694, 5.962, -14.29], [-1.51, 9.167, -14.29], [-4.085, 9.81, -14.267], [-0.88, 6.605, -14.267], [-0.191, 4.076, -14.229], [-3.396, 7.28, -14.229], [-3.904, 5.745, -12.244], [-0.7, 2.54, -12.244], [-2.577, 10.289, -12.24], [0.628, 7.084, -12.24], [3.176, 6.396, -12.238], [-0.029, 9.6, -12.238], [1.289, 4.526, -11.956], [-1.915, 7.731, -11.956], [-4.584, 8.249, -11.931], [-1.38, 5.045, -11.93], [-1.661, 9.407, -10.278], [1.544, 6.203, -10.278], [-4.738, 6.603, -10.239], [-1.534, 3.398, -10.239], [1.6, 3.208, -10.132], [-1.605, 6.412, -10.132], [0.002, 9.609, -9.16], [-3.202, 12.816, -9.16], [0.003, 6.397, -9.044], [-3.201, 9.604, -9.043], [-3.2, 6.424, -9.024], [0.005, 3.22, -9.024], [-3.178, 11.229, -7.966], [0.026, 8.022, -7.967], [-3.228, 4.792, -7.963], [-0.024, 1.588, -7.962], [0.003, 4.811, -7.904], [-3.201, 8.016, -7.905], [-1.583, 8.021, -6.806], [1.621, 4.816, -6.805], [-1.617, 4.801, -6.806], [-1.601, 11.218, -6.804], [-4.82, 8.006, -6.807], [1.603, 8.013, -6.804], [-1.601, 3.204, -5.669], [-1.602, 6.41, -5.676], [-1.6, 9.617, -5.669], [-4.806, 6.409, -5.67], [1.603, 3.205, -5.676], [1.605, 6.412, -5.669], [3.206, 6.41, -4.533], [0.002, 3.208, -4.535], [0.0, 6.407, -4.536], [0.002, 9.614, -4.533], [-3.203, 6.412, -4.535], [-3.204, 9.611, -4.536], [0.0, 1.602, -3.399], [0.0, 4.807, -3.399], [0.0, 8.012, -3.399], [-3.205, 4.807, -3.399], [-3.205, 8.012, -3.399], [-3.205, 11.216, -3.399], [-1.602, 11.216, -2.266], [-4.807, 8.012, -2.266], [1.602, 4.807, -2.266], [1.602, 8.012, -2.266], [-1.602, 4.807, -2.266], [-1.602, 8.012, -2.266], [-4.807, 6.409, -1.133], [1.602, 3.205, -1.133], [1.602, 6.409, -1.133], [-1.602, 3.205, -1.133], [-1.602, 6.409, -1.133], [-1.602, 9.614, -1.133], [0.0, 9.614, 0.0], [-3.205, 6.409, 0.0], [-3.205, 9.614, 0.0], [3.205, 6.409, 0.0], [0.0, 3.205, 0.0], [0.0, 6.409, 0.0], [-3.205, 4.807, 1.133], [-3.205, 8.012, 1.133], [-3.205, 11.216, 1.133], [0.0, 1.602, 1.133], [0.0, 4.807, 1.133], [0.0, 8.012, 1.133], [1.602, 8.012, 2.266], [-1.602, 4.807, 2.266], [-1.602, 8.012, 2.266], [-1.602, 11.216, 2.266], [-4.807, 8.012, 2.266], [1.602, 4.807, 2.266], [-1.602, 3.205, 3.399], [-1.602, 6.409, 3.399], [-1.602, 9.614, 3.399], [-4.807, 6.409, 3.399], [1.602, 3.205, 3.399], [1.602, 6.409, 3.399], [3.208, 6.409, 4.536], [-0.003, 3.203, 4.536], [0.0, 6.409, 4.533], [0.003, 9.615, 4.536], [-3.208, 6.408, 4.536], [-3.204, 9.614, 4.534], [-0.001, 1.6, 5.675], [0.002, 4.807, 5.669], [-0.002, 8.01, 5.669], [-3.205, 4.806, 5.676], [-3.203, 8.012, 5.669], [-3.207, 11.215, 5.67], [1.601, 4.805, 6.805], [-1.603, 8.01, 6.804], [-4.8, 8.028, 6.804], [-1.595, 4.824, 6.805], [-1.61, 11.198, 6.806], [1.594, 7.995, 6.806], [-4.805, 6.41, 7.902], [-1.6, 3.205, 7.902], [1.584, 6.383, 7.963], [-1.621, 9.587, 7.963], [-1.592, 6.432, 7.965], [1.612, 3.226, 7.966], [-6.396, 6.411, 9.021], [-3.192, 3.206, 9.021], [-3.219, 6.407, 9.04], [-0.014, 3.203, 9.04], [-3.212, 9.612, 9.16], [-0.007, 6.407, 9.16], [-3.206, 4.799, 10.13], [-0.001, 1.595, 10.13], [-3.015, 11.283, 10.235], [0.19, 8.078, 10.235], [-3.416, 7.944, 10.275], [-0.211, 4.739, 10.276], [-4.574, 5.022, 11.93], [-1.37, 1.818, 11.93], [-5.091, 7.694, 11.956], [-1.886, 4.49, 11.956], [-3.222, 9.58, 12.235], [-0.018, 6.376, 12.235], [-2.532, 7.032, 12.242], [0.673, 3.827, 12.242], [-0.669, 8.908, 12.24], [2.535, 5.703, 12.24], [-5.544, 6.216, 14.228], [-2.34, 3.011, 14.228], [-3.014, 5.528, 14.267], [0.19, 2.323, 14.267], [-3.656, 8.104, 14.291], [-0.452, 4.899, 14.291], [-1.714, 10.082, 14.288], [1.49, 6.878, 14.288], [2.136, 4.279, 14.31], [-1.069, 7.484, 14.31], [-4.48, 5.134, 16.43], [-5.127, 7.684, 16.424], [-1.275, 1.929, 16.43], [-3.188, 9.604, 16.441], [0.642, 3.828, 16.432], [-1.922, 4.479, 16.424], [2.582, 5.777, 16.432], [0.016, 6.399, 16.441], [-2.563, 7.032, 16.432], [-0.623, 8.982, 16.432], [-5.559, 6.206, 18.584], [0.208, 2.358, 18.583], [-2.354, 3.001, 18.584], [2.132, 4.285, 18.575], [-0.434, 4.921, 18.58], [-2.996, 5.562, 18.583], [1.494, 6.849, 18.583], [-1.073, 7.49, 18.575], [-3.639, 8.126, 18.58], [-1.71, 10.053, 18.583], [-4.473, 5.127, 20.732], [-5.115, 7.689, 20.729], [-1.269, 1.922, 20.732], [-3.196, 9.608, 20.728], [0.651, 3.842, 20.725], [-1.91, 4.484, 20.729], [2.576, 5.764, 20.737], [0.009, 6.403, 20.728], [-2.554, 7.047, 20.725], [-0.628, 8.968, 20.737], [-5.545, 6.215, 22.88], [0.222, 2.359, 22.881], [-2.341, 3.01, 22.88], [2.12, 4.274, 22.877], [-0.432, 4.916, 22.885], [-2.983, 5.564, 22.881], [1.485, 6.853, 22.87], [-1.085, 7.478, 22.877], [-3.637, 8.12, 22.885], [-1.719, 10.057, 22.87]]}, "structure_relaxed_in_r2scan": {"lattice_angstrom": [[3.205, 6.409, 0.0], [-6.409, 6.409, 0.0], [1.504, -2.772, 39.28]], "species": ["Ru", "Ru", "Ru", "Ru", "Ru", "Ru", "Ru", "Ru", "Ru", "Ru", "Ru", "Ru", "Ru", "Ru", "Ru", "Ru", "Ru", "Ru", "Ru", "Ru", "P", "P", "P", "P", "P", "P", "B", "B", "B", "B", "B", "B", "P", "P", "P", "P", "P", "P", "B", "B", "B", "B", "B", "B", "P", "P", "P", "P", "P", "P", "B", "B", "B", "B", "B", "B", "P", "P", "P", "P", "P", "P", "B", "B", "B", "B", "B", "B", "P", "P", "P", "P", "P", "P", "B", "B", "B", "B", "B", "B", "P", "P", "P", "P", "P", "P", "B", "B", "B", "B", "B", "B", "P", "P", "P", "P", "P", "P", "B", "B", "B", "B", "B", "B", "P", "P", "P", "P", "P", "P", "B", "B", "B", "B", "B", "B", "P", "P", "P", "P", "P", "P", "B", "B", "B", "B", "B", "B", "P", "P", "P", "P", "P", "P", "Ru", "Ru", "Ru", "Ru", "Ru", "Ru", "Ru", "Ru", "Ru", "Ru", "Ru", "Ru", "Ru", "Ru", "Ru", "Ru", "Ru", "Ru", "Ru", "Ru", "Ru", "Ru", "Ru", "Ru", "Ru", "Ru", "Ru", "Ru", "Ru", "Ru", "Ru", "Ru", "Ru", "Ru", "Ru", "Ru", "Ru", "Ru", "Ru", "Ru", "Ru", "Ru", "Ru", "Ru", "Ru", "Ru", "Ru", "Ru", "Ru", "Ru", "Ru", "Ru", "Ru", "Ru", "Ru", "Ru", "Ru", "Ru", "Ru", "Ru"], "cartesian_positions_angstrom": [[-5.354, 5.325, -14.303], [-2.149, 2.12, -14.303], [0.448, 1.485, -14.295], [-2.757, 4.689, -14.295], [1.684, 5.973, -14.292], [-1.521, 9.177, -14.292], [-4.086, 9.808, -14.276], [-0.881, 6.604, -14.276], [-0.2, 4.064, -14.227], [-3.405, 7.268, -14.227], [-3.908, 5.748, -12.248], [-0.703, 2.544, -12.248], [-2.568, 10.269, -12.234], [0.636, 7.065, -12.234], [3.179, 6.379, -12.238], [-0.026, 9.583, -12.238], [1.302, 4.537, -11.949], [-1.903, 7.742, -11.949], [-4.59, 8.251, -11.965], [-1.385, 5.046, -11.965], [-1.671, 9.414, -10.258], [1.534, 6.209, -10.258], [-4.732, 6.611, -10.244], [-1.528, 3.406, -10.244], [1.605, 3.204, -10.126], [-1.599, 6.409, -10.126], [0.004, 9.612, -9.168], [-3.201, 12.817, -9.168], [0.002, 6.396, -9.029], [-3.202, 9.601, -9.029], [-3.197, 6.425, -9.022], [0.008, 3.221, -9.022], [-3.176, 11.23, -7.96], [0.028, 8.025, -7.96], [-3.231, 4.795, -7.961], [-0.026, 1.591, -7.961], [0.005, 4.808, -7.891], [-3.2, 8.013, -7.891], [-1.582, 8.023, -6.801], [1.623, 4.818, -6.801], [-1.619, 4.798, -6.804], [-1.6, 11.217, -6.8], [-4.823, 8.002, -6.803], [1.605, 8.012, -6.8], [-1.603, 3.203, -5.666], [-1.601, 6.41, -5.674], [-1.598, 9.617, -5.665], [-4.808, 6.408, -5.666], [1.603, 3.205, -5.674], [1.606, 6.412, -5.665], [3.206, 6.41, -4.53], [0.001, 3.209, -4.535], [0.0, 6.405, -4.534], [0.001, 9.615, -4.53], [-3.203, 6.413, -4.535], [-3.204, 9.61, -4.535], [0.0, 1.602, -3.399], [0.0, 4.807, -3.399], [0.0, 8.012, -3.399], [-3.205, 4.807, -3.399], [-3.205, 8.012, -3.399], [-3.205, 11.216, -3.399], [-1.602, 11.216, -2.266], [-4.807, 8.012, -2.266], [1.602, 4.807, -2.266], [1.602, 8.012, -2.266], [-1.602, 4.807, -2.266], [-1.602, 8.012, -2.266], [-4.807, 6.409, -1.133], [1.602, 3.205, -1.133], [1.602, 6.409, -1.133], [-1.602, 3.205, -1.133], [-1.602, 6.409, -1.133], [-1.602, 9.614, -1.133], [0.0, 9.614, 0.0], [-3.205, 6.409, 0.0], [-3.205, 9.614, 0.0], [3.205, 6.409, 0.0], [0.0, 3.205, 0.0], [0.0, 6.409, 0.0], [-3.205, 4.807, 1.133], [-3.205, 8.012, 1.133], [-3.205, 11.216, 1.133], [0.0, 1.602, 1.133], [0.0, 4.807, 1.133], [0.0, 8.012, 1.133], [1.602, 8.012, 2.266], [-1.602, 4.807, 2.266], [-1.602, 8.012, 2.266], [-1.602, 11.216, 2.266], [-4.807, 8.012, 2.266], [1.602, 4.807, 2.266], [-1.602, 3.205, 3.399], [-1.602, 6.409, 3.399], [-1.602, 9.614, 3.399], [-4.807, 6.409, 3.399], [1.602, 3.205, 3.399], [1.602, 6.409, 3.399], [3.209, 6.41, 4.535], [-0.004, 3.204, 4.535], [0.001, 6.41, 4.531], [0.004, 9.614, 4.535], [-3.209, 6.409, 4.535], [-3.204, 9.614, 4.531], [0.0, 1.602, 5.675], [0.002, 4.809, 5.666], [-0.002, 8.01, 5.666], [-3.204, 4.806, 5.675], [-3.202, 8.014, 5.666], [-3.206, 11.215, 5.666], [1.602, 4.807, 6.801], [-1.602, 8.011, 6.802], [-4.795, 8.03, 6.802], [-1.591, 4.826, 6.803], [-1.612, 11.198, 6.804], [1.592, 7.993, 6.804], [-4.806, 6.411, 7.892], [-1.601, 3.206, 7.892], [1.588, 6.382, 7.961], [-1.616, 9.586, 7.961], [-1.59, 6.435, 7.963], [1.615, 3.23, 7.963], [-6.394, 6.416, 9.022], [-3.19, 3.211, 9.021], [-3.218, 6.408, 9.033], [-0.014, 3.203, 9.033], [-3.206, 9.615, 9.171], [-0.002, 6.411, 9.171], [-3.204, 4.804, 10.128], [0.001, 1.6, 10.128], [-3.004, 11.292, 10.245], [0.2, 8.088, 10.245], [-3.408, 7.938, 10.263], [-0.203, 4.734, 10.263], [-4.572, 5.029, 11.962], [-1.367, 1.824, 11.962], [-5.079, 7.713, 11.956], [-1.875, 4.509, 11.956], [-3.228, 9.591, 12.238], [-0.024, 6.387, 12.238], [-2.547, 7.054, 12.244], [0.658, 3.849, 12.244], [-0.664, 8.912, 12.255], [2.54, 5.708, 12.255], [-5.546, 6.212, 14.234], [-2.341, 3.007, 14.234], [-3.008, 5.533, 14.29], [0.196, 2.329, 14.29], [-3.648, 8.092, 14.306], [-0.444, 4.888, 14.306], [-1.715, 10.062, 14.294], [1.49, 6.858, 14.294], [2.115, 4.256, 14.311], [-1.09, 7.46, 14.311], [-4.476, 5.134, 16.425], [-5.128, 7.683, 16.42], [-1.271, 1.93, 16.425], [-3.197, 9.603, 16.414], [0.633, 3.833, 16.434], [-1.924, 4.478, 16.42], [2.581, 5.772, 16.428], [0.008, 6.398, 16.414], [-2.572, 7.037, 16.434], [-0.624, 8.977, 16.428], [-5.557, 6.203, 18.565], [0.214, 2.356, 18.581], [-2.352, 2.998, 18.565], [2.137, 4.278, 18.555], [-0.429, 4.922, 18.579], [-2.99, 5.561, 18.581], [1.493, 6.84, 18.562], [-1.067, 7.482, 18.555], [-3.634, 8.127, 18.579], [-1.711, 10.045, 18.562], [-4.479, 5.126, 20.71], [-5.125, 7.688, 20.711], [-1.274, 1.922, 20.71], [-3.199, 9.616, 20.719], [0.646, 3.841, 20.721], [-1.92, 4.483, 20.711], [2.568, 5.767, 20.735], [0.006, 6.412, 20.719], [-2.559, 7.046, 20.721], [-0.637, 8.972, 20.735], [-5.546, 6.211, 22.852], [0.222, 2.359, 22.875], [-2.342, 3.007, 22.852], [2.125, 4.271, 22.85], [-0.433, 4.914, 22.878], [-2.982, 5.564, 22.875], [1.488, 6.849, 22.867], [-1.08, 7.476, 22.85], [-3.638, 8.118, 22.878], [-1.717, 10.053, 22.867]]}}], "notes_on_the_results": {"notes": ["in cell 1 the two interfaces together are rich in the semiconductor's anions, as the search could choose among a face's endings and add atoms; a real contact with fewer to draw on could have another barrier", "the search could add or remove atoms at the chemical potentials given, as if from a reservoir, and the interface energy includes what that gained; had the two crystals been their only source, with pure elements left over, the same cells would give 1.63 J/m², or less if those elements reacted in turn"]}, "run_times": ["structure search with the learned potential PET-MAD, 2 runs (174 to 194 atoms): 820 to 1,223 s each on 16 vCPUs (AMD EPYC).", "r²SCAN relaxation in our DFT code (194 atoms): 182 s on 16 vCPUs (AMD EPYC).", "r²SCAN single point in our DFT code (194 atoms): 1,272 s on 16 vCPUs (AMD EPYC)."]}